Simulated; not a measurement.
{"formula": "PtGeSe", "space_group": "Pca2_1", "property": "self-trapping of a carrier as a small polaron", "of": {"carrier": "electron"}, "method": {"name": "r²SCAN supercell at one k-point, searched from several distortions in PBEsol, with the carrier's self-interaction avoided by taking its energy from an orbital of the distorted, neutral cell and its forces from a run with a twentieth of it", "program": "VASP 6.6.1, with our DFT code for the permittivities", "known_error": "In 34 cases in oxides and halides, of which only three were free holes, it agreed with measurement on whether a carrier traps itself."}, "notes": ["A starting distortion around a single atom was calculated for Pt and Ge, and for no other element.", "The values leave out spin–orbit coupling."], "structure": {"cell": {"a": 6.054, "b": 6.111, "c": 6.025}, "sites": [["Pt", "4a", -0.0095, 0.2605, 0], ["Ge", "4a", 0.1177, 0.6253, 0.1212], ["Se", "4a", 0.1166, 0.1368, 0.3886]], "relaxed_in": "r²SCAN", "starting_structure": "a measured one from the Crystallography Open Database"}, "values": {"trapping_energy_eV": 0.0}, "ground_state": {"method": "r²SCAN", "program": "our DFT code", "energy_above_hull_meV_per_atom": 0, "magnetic_order": "none"}, "notes_on_the_results": {"notes": ["The supercell has 48 atoms, and its images lie 10.5 Å apart. In that cell, at one mean-value k-point, away from Γ, VASP relaxed four starting distortions with PBEsol, in which none bound the electron, and then the likeliest of them with r²SCAN. In r²SCAN, at that k-point, the undistorted cell's lowest empty orbital is 60% on Pt, 24% on Se and 16% on Ge, counting only what lies within spheres about the atoms, which would miss much of it if it is s-like.", "No self-trapped electron was found. From the likeliest starting structure it spread too far to count as localised in both functionals, even when the forces that it exerts on the atoms were artificially increased. So the trapping energy is given as 0. A large polaron, wider than the cell, isn't ruled out.", "The remaining notes are on the crystal's structure and ground state.", "At its size, the gap in r²SCAN is typically 20 to 40% too narrow, by our tests, and can be under half the real one."]}, "run_times": {"this_property": ["Our DFT code, r²SCAN DFPT Γ-point phonons, permittivity and Born charges with their ground state (12 atoms, 96 k-points, 8×8×8 k-mesh for the density and further k-points of its own for the field's response): 3.2 min on 16 vCPUs (AMD EPYC)."]}}